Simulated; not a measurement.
{"formula": "BaCaSi", "space_group": "Pnma", "property": "relaxed structure and formation energy", "method": {"name": "r²SCAN", "program": "dft", "known_error": "On alloys and other crystals with few anions or none in our tests, it missed measured formation enthalpies by 0.05 eV per atom and volumes by 1.5% on average."}, "notes": ["A learned potential took the relaxation's first steps, and DFT finished it. No distortion of lower symmetry was looked for, except any that an order of spins or orbitals brings, so the crystal may be unstable against one.", "The hull is built from a list of measured and predicted phases of these elements, in the same method. Most of those were relaxed by a learned potential and then loosely by DFT, which in a few left the potential's cell as it was.", "The formation energy is relative to bcc Ba, fcc Ca and diamond Si."], "caution": "Some of these results are doubtful; see the notes after them.", "values": {"formation_energy_eV_per_atom": -0.535, "energy_above_hull_meV_per_atom": 0, "cohesive_energy_eV_per_atom": 3.46, "band_gap_eV": 0.44, "gap_is_direct": true, "least_direct_gap_eV": 0.44, "density_g_per_cm3": 3.44, "volume_Å3_per_atom": 33.07, "magnetic_order": "none", "dimensions_of_bonding": 3, "is_polar": false, "nearest_neighbours_Å": {"Ca–Si": 3.09, "Ba–Si": 3.39}, "neighbours": {"Ba": "5 Si (1 at 3.39, 2 at 3.60 and 2 at 3.73 Å), 6 Ca at 3.70 to 4.03 Å and 2 Ba at 4.13 Å [1 more Si at 4.45 Å]", "Ca": "4 Si (1 at 3.09, 2 at 3.10 and 1 at 3.14 Å), 6 Ba at 3.70 to 4.03 Å and 2 Ca at 3.77 Å", "Si": "4 Ca (1 at 3.09, 2 at 3.10 and 1 at 3.14 Å) and 5 Ba (1 at 3.39, 2 at 3.60 and 2 at 3.73 Å) [1 more Ba at 4.45 Å]"}, "lowest_mixture_of_other_formulas": [{"formula": "Ba2Si", "space_group": "Pnma", "share_of_atoms": 0.5, "formation_energy_eV_per_atom": -0.448, "structure_is_from": "the Materials Project"}, {"formula": "Ca2Si", "space_group": "Pnma", "share_of_atoms": 0.5, "formation_energy_eV_per_atom": -0.544, "structure_is_from": "the Materials Project"}], "energy_above_that_mixture_meV_per_atom": -39}, "structure": {"cell": {"a": 8.569, "b": 5.076, "c": 9.125}, "sites": [["Ba", "4c", 0.0273, 0.25, 0.1768], ["Ca", "4c", 0.1418, 0.25, 0.5754], ["Si", "4c", 0.2825, 0.25, 0.8927]], "relaxed_in": "r²SCAN", "before_relaxation": {"source": "a calculated one from the Materials Project", "space_group": "Pnma", "cell": {"a": 8.589, "b": 5.082, "c": 9.166}, "sites": [["Ba", "4c", 0.0272, 0.25, 0.1763], ["Ca", "4c", 0.1411, 0.25, 0.5745], ["Si", "4c", 0.2825, 0.25, 0.8918]]}}, "notes_on_the_results": {"notes": ["With a gap as narrow as this crystal's, r²SCAN can put the wrong valley lowest, as it does in Ge.", "Another structure of this formula, one built by analogy with a form of BaMgSi, in space group P4/nmm, lies 1 meV per atom below the crystal, which counts as a tie, and its volume is about 2% larger.", "The relaxed crystal is itself among the listed phases, one from the Materials Project, and the Materials Project or the COD lists a sample in its space group.", "No moments survive from a start with parallel spins.", "The band gap is direct, at Γ.", "In r²SCAN, a gap as narrow as this crystal's is often half the real one, or less."]}, "run_times": {"relaxation_and_ground_state": ["r²SCAN single point, 2 runs (12 atoms): 16 s (90 k-points) and 25 s (24 k-points, spin-polarised) on 4 vCPUs.", "r²SCAN relaxation (12 atoms, 54 k-points, 5 steps): 20 s on 4 vCPUs (AMD EPYC 9R05).", "r²SCAN single point with band energies, 2 runs (12 atoms, 60 k-points): 11 s (bands at 4 k-points) and 27 s (bands at 93 k-points) on 4 vCPUs (Intel Xeon).", "Together these used 6.6 vCPU-minutes."]}}